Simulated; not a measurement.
{"title": "Ru dissolved in Mo", "series": ["Guests in Mo, on the host's site", "Ru in elemental metals, on the host's site"], "method": "Plane-wave PAW DFT in our DFT code, in a neutral periodic cell of the ideal crystal, of fixed size, at 0 K, with no zero-point energy or spin–orbit coupling. The learned potential PET-OMat-S 1.0 proposed starting structures, and gives none of the values. r²SCAN relaxed them with quicker settings: a 2×2×2 k-mesh, a smearing of 0.2 eV, coarser grids, larger cores for a host's late metals, and plane waves that fade out around 390 eV. r²SCAN's energies are single points at those structures, on a 5×5×5 mesh (interpolated from a coarser one) with that cutoff at 450 eV and a search for lower electronic and magnetic states, and are extrapolated from a smearing of 0.1 eV to none. PBEsol, RPBE and optB86b-vdW gave single points on the coarse mesh, with spin only where r²SCAN has moments and with those structures stretched to each one's own lattice, and take r²SCAN's correction for the mesh.", "definitions": "A solution energy is that of putting one guest atom in the crystal, and is positive where that costs energy. The guest comes from hexagonal close-packed Ru. A removed host atom joins the host. A relaxation volume is by how much the defect would swell a free crystal, from the cell's pressure. The strain energy is roughly what that swelling would take off the solution energy, and hasn't been taken off. A route's highest saddle includes the making of any vacancy, and so is its activation energy in equilibrium, along its easiest direction. Routes and sites that aren't listed aren't compared, and may be lower.", "known_errors": "These solution energies haven't been checked against measurements. In metals, solutes' activation energies by vacancies were on average 6% off the measured ones, and their differences 74%. That misses our mark for the differences. In tests, a final mesh 1.6 times as dense moved 9 solution energies by 0.03 eV on average (0.9% of their size, and 0.06 eV at most). Cells of twice the size moved 15 solution energies by 0.05 eV on average (1.4% of their size, and 0.19 eV at most). VASP in our DFT code's place moved 9 solution energies by 0.01 eV on average (0.3% of their size, and 0.03 eV at most).", "host": {"name": "Mo", "structure": "body-centred cubic", "space_group": "Im-3m (229)", "r²SCAN lattice constants, Å": [3.151, 3.151, 3.151], "r²SCAN bulk modulus, GPa": 273, "supercell": "108 sites, at least 13.37 Å from their images"}, "sites": {"on the Mo site": {"solution energy, eV": {"r²SCAN": 0.62, "PBEsol": 0.63, "RPBE": 0.59, "optB86b-vdW": 0.59}, "agreement": "r²SCAN, PBEsol, RPBE and optB86b-vdW put it from 0.59 to 0.63 eV, a spread of 6% of r²SCAN's value.", "in r²SCAN": {"guest's nearest atoms' distances, Å": {"Mo": [2.74, 2.74, 2.74, 2.74, 2.75, 2.75, 2.75, 2.75, 3.12, 3.12, 3.12, 3.12, 3.12, 3.12]}, "guest's Bader charge, e": -0.86, "guest's Bader volume, Å³": 17.4, "guest's moment, μB": 0.0, "relaxation volume, Å³": -1.9, "those distances in the perfect crystal, Å": {"Mo": [2.73, 2.73, 2.73, 2.73, 2.73, 2.73, 2.73, 2.73, 3.15, 3.15, 3.15, 3.15, 3.15, 3.15]}, "guest's distance from the site, Å": 0.0, "largest move of a host atom, Å": 0.04, "strain energy of the fixed cell, eV": 0.0, "atoms around the guest (x y z from it, Å)": "Mo -1.58 -1.58 -1.58; Mo 1.59 -1.58 -1.58; Mo -1.58 -1.58 1.59; Mo 1.59 -1.58 1.59; Mo -1.59 1.59 -1.58; Mo 1.59 1.59 -1.58; Mo -1.58 1.59 1.59; Mo 1.59 1.59 1.59; Mo 0.00 -3.12 0.00; Mo 0.00 0.00 -3.12; Mo 3.12 0.00 0.00; Mo 0.00 0.00 3.12; Mo -3.12 0.00 0.00; Mo 0.00 3.12 0.00"}}}, "compared": {"each route's highest saddle over the guest on its lowest site, eV": {"by vacancies": {"r²SCAN": 3.95, "PBEsol": 3.73, "RPBE": 3.51, "optB86b-vdW": 3.61}}}, "run_times": ["r²SCAN relaxation of the perfect supercell, in our DFT code (108 atoms): 127 s on 16 vCPUs (AMD EPYC).", "r²SCAN single points at the full cutoff, on the fine mesh with a search for lower electronic states, and on the coarse mesh, in our DFT code (108 atoms): 882 s on 16 vCPUs (AMD EPYC).", "single points in PBEsol, RPBE, optB86b-vdW, in our DFT code, 2 runs (108 atoms): 174 to 200 s each on 8 vCPUs (AMD EPYC).", "relaxations of a reference crystal or molecule in each functional, in our DFT code, 4 runs (1 to 2 atoms): 5 to 13 s each on 8 vCPUs (AMD EPYC).", "a search for single sites' forms with the learned potential PET-OMat-S 1.0, which only proposes structures (108 atoms): 49 s on 4 vCPUs (AMD EPYC).", "r²SCAN relaxations of one site, in our DFT code (108 atoms): 216 s on 8 vCPUs (AMD EPYC).", "r²SCAN single points at the full cutoff, on the fine mesh with a search for lower electronic states, and on the coarse mesh, in our DFT code (108 atoms): 558 s on 32 vCPUs (AMD EPYC)."]}